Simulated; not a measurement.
{"formula": "FeCu8", "space_group": "I4/mmm", "property": "magnetocrystalline anisotropy and orbital moments", "method": {"name": "r²SCAN with spin–orbit coupling, in the projected form, by second variation, summed by tetrahedra", "program": "dft", "known_error": "On 20 ferromagnetic metals in our tests, given their measured structures and orders, it had the measured easy direction for 16 and the anisotropy constant within a factor of two for 10, but another order can reverse its sign. r²SCAN has no unique form for spins that can tilt. On 60 random magnets with small cells, in the DFT code but with smearing, older PAW data and coarser k-meshes, the spin–orbit part in its multicollinear form, which we trust less, differed from the projected form's by a median of 21%, and had the other sign for 6. In the projected form, second variation came within 10% of self-consistent runs for 56 of the 58 of those that had both."}, "notes": ["The anisotropy is for 0 K, and includes the dipolar energy. We haven't tested the orbital moments against measurements.", "An element's sites are numbered as they come in the structure.", "The remaining notes are on the crystal's structure and ground state.", "r²SCAN puts the magnetic metals Cr, Fe and Co too low in energy beside many of their compounds, so one that has been made can seem unstable, most of all where that element is among its competing phases.", "r²SCAN can give a metal moments that are too large, or that the real one lacks, and can choose the wrong order."], "structure": {"cell": {"a": 7.646, "c": 3.568}, "sites": [["Fe", "2a", 0, 0, 0], ["Cu", "8h", 0.3329, 0.3329, 0], ["Cu", "8i", 0.3335, 0, 0]], "relaxed_in": "r²SCAN", "starting_structure": "a calculated one from the Alexandria database"}, "values": {"anisotropy_constant_MJ_per_m3": 0.25, "anisotropy_energy_meV_per_magnetic_atom": 0.16, "easy_axis": "c", "direction_is_clear_of_the_k_point_error": true, "orbital_moments_μB": {"spins along c": {"Fe": 0.064, "Cu1": 0.003, "Cu2": 0.002}, "spins along a": {"Fe": 0.055, "Cu1": 0.005, "Cu2": 0.002}}}, "ground_state": {"method": "r²SCAN", "program": "dft", "energy_above_hull_meV_per_atom": 78, "magnetic_order": "antiferromagnetic"}, "notes_on_the_results": {"notes": ["In the calculated order, spins are parallel out to 3.57 Å, and opposed in all of the Fe–Fe pairs at 5.69 Å and in none at 7.14 Å. The real crystal's pattern can be another.", "Spin–orbit coupling is added to the collinear state by second variation. In r²SCAN the spin moments within atomic spheres are Fe ±3.04, Cu1 ±0.04 μB.", "The easy axis is c. Spins at right angles to it, along a, cost 0.161 meV per magnetic atom more, so K = 0.248 MJ/m³, to within about 0.019 from the k-points and how they are summed.", "In meV per magnetic atom, the energy along a less that along c is made of +0.134 from spin–orbit coupling in second variation with smearing, −0.012 from removing the smearing and +0.039 from the dipolar fields between the atoms (without a sample's shape). Half the change in each element's spin–orbit energy is Fe +0.243, Cu −0.108. That splits what two elements cause together equally between them, and would add up to the first part if second order were exact.", "Orbital moments are means over a site's atoms, projected on orthogonalised (Löwdin) atomic orbitals, in second variation, and positive where parallel to the atom's spin.", "The dipolar part is summed over the spin density of the run without spin–orbit coupling. It leaves out each atom's field on itself, taking an atom to be all the points that lie nearest to it. With touching spheres as the atoms, it would be +0.038 meV per magnetic atom, in place of +0.039.", "In its projected form, r²SCAN sees the spin density only along the direction that is being tested, so a tilt of the spins away from that direction has no exchange field.", "The finest k-mesh has 2,200 points. The directions' energies are summed on it by tetrahedra, which have no smearing but converge more slowly with the k-mesh. The density, the spin and orbital moments and the elements' shares have a Gaussian smearing of 0.1 eV. The PAW data and the cutoff, of 561 eV, are the defaults of the DFT code."]}, "run_times": {"this_property": ["r²SCAN single point (18 atoms, 275 k-points, spin-polarised): 28 s on 8 vCPUs (Intel Xeon).", "NumPy and SciPy, dipolar sum over the spin density: 6 s on 8 vCPUs (Intel Xeon).", "r²SCAN single point with force-theorem magnetic anisotropy, continued from the converged state (18 atoms, 275 k-points, 2,200-point k-mesh for the non-self-consistent bands, spin-polarised): 11 min on 8 vCPUs (Intel Xeon).", "Together these used 93 vCPU-minutes."]}}